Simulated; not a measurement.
{"step": "Al(CH3)3Cl* → Al(CH3)2Cl* + CH3*", "face": "Rh(100)", "about": "Part of a network of reactions for the thermal atomic layer deposition of Rh on itself. The slab was cut from the crystal at rev-vdW-DF2's lattice (a = 3.811 Å), and is 7.6 Å thick, with its lowest 60% of atoms held. In rev-vdW-DF2 its surface energy is 14% above that of the lowest face that was tried, (111). In rev-vdW-DF2's tests of this slab with Cl, CO and an adatom, a finer k-mesh than the energies' moved an energy of adsorption by up to 0.01 eV (0.6%), a wider cell (where the site was the same) by 0.007 eV (0.4%), and more held layers by 0.02 eV (1.1%), where the percentages are of those energies' mean size.", "method": "Plane-wave PAW DFT in our DFT code. rev-vdW-DF2 made the structures and vibrations, from starts that learned potentials proposed, and r²SCAN+rVV10, optB88-vdW and RPBE are single points on those structures. optB88-vdW is close kin to rev-vdW-DF2, so their agreement shows little, and RPBE has no dispersion, so it binds large fragments too weakly. A star marks what is adsorbed. Each fragment is alone in its cell on a clean face, where a film that grows is crowded and rough. Energies are electronic, with no zero-point energy unless they say so. The slab is Rh80, with its lowest 48 atoms held, in a cell of 1.16 nm² by 27.5 Å, with a dipole correction. Its k-mesh is 2×2 shifted for structures and 3×3 for energies, which are extrapolated from a Gaussian smearing of 0.2 eV. Each energy had a search for lower electronic states. rev-vdW-DF2's also tested for a magnet, and the other methods have spin only where it found one. Wavenumbers are with the slab held still, so by the reduced mass the stretch of a bond to one of its atoms is too low, by up to about half where that atom is much the lighter. Reactants and products are each at their lowest found, and apart, from runs that aren't among those timed here. For a metal complex that any cycle doses, a whole silane, H2, O2, O3 and N2O, that is only among the forms in which it lands from the gas. Atoms count as bonded within 1.22 times the sum of their covalent radii plus 0.1 Å, and hollows of different stacking aren't told apart.", "search": "The learned potential PET-MAD began 18 scans and 40 guesses with the bonds half made, and refined the lowest, which it also tried at 24 other places. Another learned potential climbed from 32 copies of the lowest tops. DFT tried 4 of the lowest paths, and a lower one may exist. Moves between sites and conformers are taken to be faster than the step. One calculator jumped between all these structures, which is the likely cause of any warning on its trajectory's energy.", "known_errors": ["Against 15 barriers of small molecules on Ru, Rh, Ir and NiAl, derived from measurements (three are those of functionals that match molecular beams, one of them RPBE), the mean absolute error was 0.41 eV (46% of the mean size) in rev-vdW-DF2, 0.50 (55%) in r²SCAN+rVV10, 0.35 (39%) in optB88-vdW and 0.16 (18%) in RPBE. On average rev-vdW-DF2 put the 7 from the gas 0.56 eV (77%) too low, the 5 splittings on the surface 0.29 eV (31%) too low and the 3 recombinations 0.28 eV (22%) too high. In rev-vdW-DF2, 29 differences between them of over 0.2 eV (0.87 on average) were 58% off, and 86% had the right sign. So rev-vdW-DF2 missed our pass mark (0.2 eV and 25%, with differences under 50% off and 85% right in sign). RPBE met it. Trends between faces are barely tested. No measured case had a halogen, a precursor or a large ligand, or was on Mo or a silicide.", "In all 26 whole reactions that were checked against tabulated enthalpies (of metal halides, carbonyls and RuO₄), all four methods put the way from the gaseous precursor to the film too far uphill, by a mean 1.6 to 1.9 eV a molecule (47% to 57% of the mean size). Their spread doesn't show this error, and how it's shared among the steps is unknown.", "A random 162 steps were searched again on PET-MAD alone, about three times as hard and from another seed. In rev-vdW-DF2 its top was over 0.1 eV lower (about 14% of a typical barrier) in 24, and that much higher in 11. Only 10 of the lower ones were converged saddles that lead to the products, and those were at most 0.5 eV lower.", "As a test of the program alone, VASP made r²SCAN+rVV10 single points on the same structures for 1099 steps of smaller fragments without spin. Its barriers differed from our DFT code's by a mean 0.004 eV (0.6% of their mean size), and by at most 0.03."], "outcome": "The top is a saddle that was converged on DFT's forces, with a negative curvature along its mode. DFT relaxations from its two sides gave the structures before and after it. Those could stop at 0.05 eV/Å, so either may be a shelf and no true minimum.", "top_above_the_reactants_eV": {"rev-vdW-DF2": 0.1, "r²SCAN+rVV10": 0.12, "optB88-vdW": 0.09, "RPBE": 0.19, "range": "0.10 eV, 80% of their mean size (0.03 eV without RPBE)"}, "reaction_energy_eV": {"rev-vdW-DF2": -1.42, "r²SCAN+rVV10": -1.68, "optB88-vdW": -1.21, "RPBE": -0.83, "range": "0.85 eV, 66% of their mean size (0.47 eV without RPBE)", "signs": "agree"}, "rates": {"about": "By transition-state theory, at kT/h over the highest in free energy of the top and the two sides, with no tunnelling, diffusion or count of equivalent paths. Where two fragments meet, a constant is per site, and is to be multiplied by both coverages. The adsorbate's atoms vibrate harmonically on a rigid slab, with imaginary modes and those under 50 cm⁻¹ raised to that, which understates the entropy of what is loosely bound.", "°C": [200, 300, 400], "forward": {"rev-vdW-DF2_zero_point_change_to_the_top_eV": -0.03, "rev-vdW-DF2_prefactor_over_the_top_at_300_°C_per_s": "4.0e+12", "log10_rate_constant_per_s": {"rev-vdW-DF2": [11.8, 12.0, 12.1], "r²SCAN+rVV10": [11.6, 11.8, 11.9], "optB88-vdW": [11.9, 12.0, 12.1], "RPBE": [10.8, 11.1, 11.4], "range": [1.1, 0.9, 0.7], "range_without_RPBE": [0.3, 0.2, 0.2]}}, "backward": {"rev-vdW-DF2_zero_point_change_to_the_top_eV": 0.02, "rev-vdW-DF2_prefactor_over_the_top_at_300_°C_per_s": "1.3e+14", "log10_rate_constant_per_s": {"rev-vdW-DF2": [-2.3, 0.6, 2.7], "r²SCAN+rVV10": [-5.3, -1.8, 0.6], "optB88-vdW": [0.0, 2.5, 4.3], "RPBE": [2.9, 4.9, 6.3], "range": [8.2, 6.7, 5.7], "range_without_RPBE": [5.3, 4.3, 3.7]}}}, "in_rev-vdW-DF2": {"apart": {"Al(CH3)3Cl*": "C to 1 Rh; Cl to 1 Rh", "Al(CH3)2Cl*": "Al to 4 Rh; C to 1 Rh (×2); Cl to 1 Rh", "CH3*": "C to 2 Rh; H to 1 Rh"}, "along_the_path": {"before": {"eV_against_the_top_on_the_structures_mesh": -0.09, "parting_Al1–C10_Å": 2.46, "bonded": "C to 1 Rh; Cl to 1 Rh"}, "top": {"eV_against_the_top_on_the_structures_mesh": 0.0, "parting_Al1–C10_Å": 3.08, "bonded": "C to 1 Rh; Cl to 1 Rh"}, "after": {"eV_against_the_top_on_the_structures_mesh": -2.31, "parting_Al1–C10_Å": 4.18, "bonded": "Al to 4 Rh; C to 2 Rh; H to 1 Rh; C to 1 Rh; Cl to 4 Rh"}}, "at_the_top": {"bonds_to_the_slab_Å": {"C10–Rh(s)": [2.07], "Cl14–Rh(s)": [2.46]}, "own_bonds_Å": {"Al1–C2": 1.95, "Al1–C6": 1.95, "Al1–Cl14": 2.21}, "bader_charge_e": -0.13, "bader_charges_e": {"Al1": 2.23, "C2": -0.76, "C6": -0.73, "C10": -0.18, "Cl14": -0.72}, "work_function_eV": {"clean": 5.37, "with_it": 4.63}, "d_band_centre_of_the_bonded_atoms_when_clean_eV": -1.69, "largest_move_of_a_slab_atom_Å": 0.09, "wavenumbers_cm-1": "89i 33 36 38 64 79 92 108 121 140 144 149 182 194 363 475 568 572 583 613 663 670 694 710 1069 1146 1187 1359 1361 1369 1375 1399 1402 2788 2812 2933 2934 2953 2993 3001 3003 3031", "structure_Å": "Al1 0.00 0.00 3.40; C2 -1.65 0.99 3.03; H3 -1.47 2.03 2.72; H4 -2.27 0.48 2.26; H5 -2.25 1.02 3.96; C6 1.05 0.16 5.03; H7 0.46 -0.23 5.88; H8 1.28 1.22 5.25; H9 1.99 -0.40 4.99; C10 2.67 0.87 2.12; H11 1.72 1.38 2.40; H12 2.70 -0.17 2.47; H13 3.50 1.44 2.57; Cl14 0.17 -2.03 2.54; Rh(s) 2.82 0.91 0.06; Rh(s) 0.12 -1.78 0.09"}}, "notes": ["Past the top further bonds part, to give Al(CH3)* + 2 CH3* + Cl*, so the path doesn't end at the equation's products, and any backward rate follows only from detailed balance."], "run_times": ["a search for a fragment's poses with the learned potential PET-MAD (94 atoms): 1,187 s on 16 vCPUs (AMD EPYC).", "a search for a step's saddles with the learned potential PET-MAD (94 atoms): 1,422 s on 16 vCPUs (AMD EPYC).", "rev-vdW-DF2 search for a saddle and its ends in our DFT code, with the learned potential PET-MAD choosing the steps, 2 runs (94 atoms): 457 to 3,336 s each on 16 vCPUs (AMD EPYC, Intel Xeon).", "rev-vdW-DF2 relaxation of a slab in our DFT code (80 atoms): 67 s on 16 vCPUs (Intel Xeon).", "rev-vdW-DF2 single point on a slab in our DFT code, with a search for lower electronic states, 3 runs (80 to 94 atoms): 27 to 740 s each on 16 vCPUs (AMD EPYC).", "r²SCAN+rVV10 single point on a slab in our DFT code, with a search for lower electronic states, 2 runs (80 to 94 atoms): 194 to 391 s each on 16 vCPUs (AMD EPYC, Intel Xeon).", "optB88-vdW single point on a slab in our DFT code, with a search for lower electronic states, 2 runs (80 to 94 atoms): 53 to 69 s each on 16 vCPUs (AMD EPYC).", "RPBE single point on a slab in our DFT code, with a search for lower electronic states, 2 runs (80 to 94 atoms): 59 to 124 s each on 16 vCPUs (AMD EPYC, Intel Xeon).", "searches for saddles and their ends with a learned potential, and not DFT (94 atoms): 29 s on one shared H100.", "rev-vdW-DF2 force constants of an adsorbate by finite differences in our DFT code, 3 runs (94 atoms): 800 to 1,406 s each on 16 vCPUs (AMD EPYC, Intel Xeon)."]}